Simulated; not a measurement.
{"formula": "PdGeSeS2", "space_group": "C2/m", "property": "point defect", "of": {"defect": "Gd on Pd's site"}, "method": {"name": "DD-RSH-CAM supercell at one k-point, with the atoms held where r²SCAN+rVV10 left them after a search in PBEsol, and corrected for its size, with the 4f electrons of Gd held in the core, as many as Gd³⁺ has", "program": "VASP 6.6.1, with our DFT code for the band gap and the permittivities, and pydefect 0.10.1 for the correction", "known_error": "This sort of defect wasn't checked systematically, but donors' levels deeper than 0.1 eV were 0.4 eV from measured ones on average, and anion vacancies' 0.2 eV; any level at which the 4f shell of Gd gains or loses an electron is missing, and so is any charge that needs one."}, "notes": ["Charges from +1 to −1 were calculated, in a supercell of 50 atoms whose images lie 10.1 Å apart. There, at one mean-value k-point, away from Γ, VASP relaxed twelve defect structures with PBEsol, and then, with r²SCAN+rVV10, the best at each charge that the defect held. A relaxation stops, often at its first step in the second functional, once it is predicted to gain under 4 meV more in the first or 8 meV in the second, and that gain is counted. One that runs out of steps may have up to 50 meV left. The size correction (after Kumagai and Oba) uses a static permittivity of 6.4 to 11.7 by axis.", "VASP then ran DD-RSH-CAM on four of the defect's structures and on the perfect cell, with the atoms held. Those are the states that were stable in r²SCAN or might become so, and the hybrid hasn't tested any other charge. The valence-band top is the perfect cell's highest level, moved by r²SCAN's step from its k-point to the true top, and the gap of 2.5 eV is DD-RSH-CAM's by our DFT code. DD-RSH-CAM's share of exact exchange falls from 100% at short range to 13% at long range, which is the inverse of the crystal's electronic permittivity, and is half way between at 0.4 Å. Where a band edge is made of d levels whose shell isn't full, DD-RSH-CAM's gap can be far too wide: by 1 to 3 eV in the monoxides from MnO to NiO (Liu et al., 2020, J. Phys.: Condens. Matter 32, 015502). In our tests it is 0.7 eV too wide in TiO₂, whose shell is empty, and in LiCoO₂, whose cobalt has no moment, it is 6.5 eV where HSE06 gives 4.2.", "The 4f electrons of Gd are held in the core, so any band edge, level or trapping that they would bring is left out.", "Only the nearest neighbours are listed, so longer bonds may be left out.", "The remaining notes are on the crystal's structure and ground state.", "The gap in r²SCAN+rVV10 is typically 20 to 30% too narrow, by our tests."], "caution": "Some of these results are doubtful; see the notes after them.", "structure": {"cell": {"a": 14.324, "b": 3.502, "c": 9.364, "beta": 107.33}, "sites": [["Pd", "4i", 0.1174, 0, 0.4823], ["Ge", "4i", 0.4152, 0, 0.1904], ["Se", "4i", 0.4118, 0, 0.7071], ["S", "4i", 0.1294, 0, 0.9646], ["S", "4i", 0.3251, 0, 0.3476]], "relaxed_in": "r²SCAN+rVV10", "starting_structure": "a calculated one from the Open Quantum Materials Database"}, "values": {"host_band_gap_eV": 2.48, "stable_charges": [1, 0, -1], "transition_levels": [{"charges": "+1/0", "above_valence_band_eV": 1.75, "below_conduction_band_eV": 0.73}, {"charges": "0/-1", "above_valence_band_eV": 2.45, "below_conduction_band_eV": 0.03}]}, "ground_state": {"method": "r²SCAN+rVV10", "program": "our DFT code", "energy_above_hull_meV_per_atom": 2, "magnetic_order": "none"}, "notes_on_the_results": {"notes": ["As the Fermi level rises through the gap, the defect's charge goes from +1 to 0, then −1. (+1/0) lies 1.75 eV above the valence-band top and 0.73 eV below the conduction-band bottom. (0/−1) lies 2.45 eV above the valence-band top and 0.03 eV below the conduction-band bottom.", "Counting from the valence-band top, the study from r²SCAN+rVV10's energies, in HSE06's gap of 2.0 eV, has (+1/0) at 1.64 eV; (0/−1) at 1.91 eV. That puts (+1/0) 0.40 eV and (0/−1) 0.14 eV below HSE06's conduction-band bottom.", "At a charge of +1, it has 3 S at 2.66 to 2.78 Å, 3 Se at 2.77 to 3.28 Å and 1 Pd at 3.22 Å, where Pd had 2 S at 2.34 Å and 2 Se at 2.44 Å, and lies 1.1 Å off the site. At a charge of 0, with one unpaired electron and 59% of the atoms' spin on one Pd, it has 4 S at 2.69 to 3.24 Å, 1 Pd at 2.74 Å and 2 Se at 2.85 Å, where Pd had 2 S at 2.34 Å and 2 Se at 2.44 Å, and lies 1.1 Å off the site. At a charge of −1, it has 4 S at 2.75 to 2.88 Å, 2 Se at 2.91 Å, 1 Pd at 2.95 Å and 2 Ge at 3.35 Å, where Pd had 2 S at 2.34 Å and 2 Se at 2.44 Å, and lies 1.4 Å off the site, and one Pd atom has moved 0.9 Å away from the defect's site.", "The level (0/−1) lies so near the conduction-band bottom that the charge −1 may not be stable."]}, "run_times": {"this_property": ["Our DFT code, r²SCAN DFPT permittivity and Born charges with their ground state (10 atoms, 60 k-points, further k-points of its own for the field's response): 25 s on 16 vCPUs (AMD EPYC).", "Our DFT code, RPA@r²SCAN dielectric matrix at one q-point with its ground state (10 atoms, 3 k-points, 935 empty bands, 150 eV screening cutoff): 9 s on 16 vCPUs (AMD EPYC).", "Our DFT code, DD-RSH-CAM single point (10 atoms, 60 k-points): 55 s on 16 vCPUs (AMD EPYC).", "Our DFT code, DD-RSH-CAM's screened stand-in single point with band energies (10 atoms, 60 k-points, bands at 5 k-points): 2.1 min on 16 vCPUs (AMD EPYC).", "Our DFT code, r²SCAN single point, 2 runs (10 atoms): 11 s (60 k-points) and 23 s (225 k-points) on 4 vCPUs (AMD EPYC).", "Our DFT code, r²SCAN single point with band energies (10 atoms, 60 k-points, bands at 104 k-points): 9 s on 16 vCPUs (AMD EPYC).", "Our DFT code, r²SCAN single point with band energies, 2 runs (10 atoms, 60 k-points): 13 s (bands at 26 k-points) and 16 s (bands at 32 k-points) on 4 vCPUs (AMD EPYC).", "Our DFT code, HSE06 single point with band energies (10 atoms, 60 k-points, bands at 5 k-points): 2.2 min on 16 vCPUs (Intel Xeon).", "Our DFT code, r²SCAN single point with band energies (10 atoms, 96 k-points, bands at 4 k-points): 10 s on 4 vCPUs (Intel Xeon).", "Our DFT code, r²SCAN DFPT Γ-point phonons, permittivity and Born charges with their ground state (10 atoms, 60 k-points, further k-points of its own for the field's response): 56 s on 16 vCPUs (Intel Xeon).", "pydefect, finite-size charge corrections, 15 runs: 2 to 3 s each on 4 vCPUs (Intel Xeon), summing to 34 s.", "Its runs, timed or not, include those on the perfect crystal, and the semilocal search for the defect's structures."]}}